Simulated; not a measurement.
{"formula": "SrZn2AlSn", "space_group": "I4mm", "property": "orbital make-up of the electronic states", "method": {"name": "r²SCAN, with Löwdin's projections of the states", "program": "our DFT code", "known_error": "In our tests on 61 crystals, our DFT code and VASP agreed within 0.05 eV on a centre and 1 point on a share nine times in ten, but another choice of orbitals often changes a share by 10 to 60% of itself, and typically moves a centre by 0.1 eV, or by 0.3 for an early metal's d and 0.7 for a metal's p."}, "notes": ["Our DFT code projects the states on free atoms' orbitals, made orthogonal by Löwdin's method, and our own script averages over energy, so counts and shares are approximate.", "A shell's centre is the mean energy of the middle 80% of its filled states, over all its element's atoms, and its marks are the means around their 10% and 90% points. Its count includes its share of the bonds, so a formally empty shell has one too.", "In our tests against measurement (in arXiv:1505.05245 and arXiv:2007.11150), r²SCAN put the d states of Zn and Cd 1.6 to 3.2 eV too high.", "Energies are from the Fermi level, and states are counted down to −17 eV. A shell may have gaps between its marks, so its centre is a mean and needn't be a level. Weight in a distant band can pull a mark far out, and the centre too.", "Densities of states are of both spins, and are converged to about 5%, except beside narrow peaks and in dips. Those at the Fermi level are averaged over about 0.1 eV, so beside a steep edge they take in its tail.", "The rest of the states lies in shells that aren't named, such as most elements' outer s, or in no orbital, as between the atoms. Most metals' empty p shells aren't projected on, so their neighbours' counts and shares take in part of that weight.", "The empty d shell of Sr is projected on for the shares, and not for the counts.", "The d shell of Sr is wide enough to take in part of the neighbours' states, so its weight at the Fermi level can be too high.", "These states are calculated without spin–orbit coupling, which would split Sn 5p."], "structure": {"cell": {"a": 4.457, "c": 11.346}, "sites": [["Sr", "2a", 0, 0, 0], ["Zn", "4b", 0, 0.5, 0.235], ["Al", "2a", 0, 0, 0.6177], ["Sn", "2a", 0, 0, 0.3773]], "relaxed_in": "r²SCAN", "starting_structure": "a calculated one from the Open Quantum Materials Database"}, "values": {"filled_shells": {"Zn 3d": {"electrons_per_atom": 10.0, "centre_eV": -7.54, "lower_mark_eV": -7.8, "upper_mark_eV": -7.3}, "Al 3p": {"electrons_per_atom": 3.1, "centre_eV": -2.6, "lower_mark_eV": -6.6, "upper_mark_eV": -0.6}, "Sn 5s": {"electrons_per_atom": 1.6, "centre_eV": -7.62, "lower_mark_eV": -9.3, "upper_mark_eV": -3.1}, "Sn 5p": {"electrons_per_atom": 3.8, "centre_eV": -2.5, "lower_mark_eV": -5.8, "upper_mark_eV": -0.7}}, "states_at_the_fermi_level_per_eV_per_atom": 0.24, "mean_states_per_eV_per_atom_in_ranges_from_the_fermi_level": {"−1.5 to 0 eV": 0.4, "−0.3 to 0 eV": 0.28, "0 to 0.3 eV": 0.21, "0 to 1.5 eV": 0.25}, "shares_at_the_fermi_level_percent": {"Al 3p": 29, "Sn 5p": 27, "Sr 4d": 22, "Zn 3d": 2, "Sn 5s": 1, "the rest": 20}, "states_at_the_fermi_level_per_eV_per_atom_of_its_element": {"Sr 4d": 0.26, "Zn 3d": 0.009, "Al 3p": 0.34, "Sn 5s": 0.018, "Sn 5p": 0.32}}, "ground_state": {"method": "r²SCAN", "program": "our DFT code", "energy_above_hull_meV_per_atom": 39, "magnetic_order": "none"}, "notes_on_the_results": {"notes": ["Within 1.5 eV of the Fermi level the density of states, per eV and atom and averaged over about 0.1 eV, is highest (0.64) at the lower end of that range. Within 1.5 eV of the Fermi level it is lowest (0.16) at +0.35 eV."]}, "run_times": {"this_property": ["Our DFT code, r²SCAN single point with density of states, 2 runs (5 atoms, 9×9×9 k-mesh, 16×16×16 k-mesh for the density of states): 31 to 55 s each on 4 vCPUs (AMD EPYC).", "Of these, the runs added for the analysis of the shells (methods run: r²SCAN) used 2.1 vCPU-minutes.", "Of these, the runs added for the analysis of the Fermi level (methods run: r²SCAN) used 3.7 vCPU-minutes.", "A calculation may also rest on runs that weren't added for it."]}}